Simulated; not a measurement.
{"fragment": "MeCpH", "formula": "C6H8", "abbreviations": {"MeCpH": "1-methylcyclopentadiene, C6H8"}, "face": "Rh(211)", "about": "Part of a network of reactions for the thermal atomic layer deposition of Rh on itself. The slab was cut from the crystal at rev-vdW-DF2's lattice (a = 3.811 Å), and is 8.4 Å thick, with its lowest 50% of atoms held. It has (111) terraces three atoms wide, between (100) steps. In rev-vdW-DF2's tests of this slab with Cl, CO and an adatom, a finer k-mesh than the energies' moved an energy of adsorption by up to 0.02 eV (1.3%), a wider cell (where the site was the same) by 0.006 eV (0.4%), and more held layers by 0.03 eV (1.7%), where the percentages are of those energies' mean size. The clean slab has no moment in rev-vdW-DF2, but r²SCAN+rVV10 has a magnetic state that is 2 meV an atom lower, which isn't used.", "method": "Plane-wave PAW DFT. rev-vdW-DF2 made the structures and vibrations, from starts that learned potentials proposed, and r²SCAN+rVV10, optB88-vdW and RPBE are single points on those structures. optB88-vdW is close kin to rev-vdW-DF2, so their agreement shows little, and RPBE has no dispersion, so it binds large fragments too weakly. A star marks what is adsorbed. Each fragment is alone in its cell on a clean face, where a film that grows is crowded and rough. Energies are electronic, with no zero-point energy unless they say so. The slab is Rh72, with its lowest 36 atoms held, in a cell of 1.07 nm² by 25 Å, with a dipole correction. Its k-mesh is 2×2 shifted for structures and 3×3 for energies, which are extrapolated from a Gaussian smearing of 0.2 eV. Each energy had a search for lower electronic states. rev-vdW-DF2's also tested for a magnet, and the other methods have spin only where it found one. Free molecules and solids were relaxed in rev-vdW-DF2 too, in cells and meshes of their own, and each method has one cutoff for them and the slab. Atoms count as bonded within 1.22 times the sum of their covalent radii plus 0.1 Å, and hollows of different stacking aren't told apart. Wavenumbers are with the slab held still, so by the reduced mass the stretch of a bond to one of its atoms is too low, by up to about half where that atom is much the lighter.", "search": "The learned potential PET-MAD relaxed 64 starts, which were made by docking it at random sites. It then tried 32 changes to the lowest. Another learned potential relaxed 96 more starts. DFT relaxed 4 of the proposed structures.", "known_errors": ["Against 9 binding energies of H, O and small molecules on Ru, Rh and Ir, derived from measurements, the mean absolute error was 0.33 eV (29% of the mean size) in rev-vdW-DF2, 0.49 (43%) in r²SCAN+rVV10, 0.33 (29%) in optB88-vdW and 0.29 (25%) in RPBE. In rev-vdW-DF2, all of them were too strong. RPBE's error is mostly that of NH₃ and two alkanes, which it binds too weakly or not at all. In rev-vdW-DF2, 7 differences between them of over 0.2 eV (0.61 on average) were 25% off, and 100% had the right sign. So rev-vdW-DF2 missed our pass mark (0.2 eV and 25%, with differences under 50% off and 85% right in sign). Trends between faces are barely tested. No measured case had a halogen, a precursor or a large ligand, or was on Mo or a compound.", "A random 75 early fragments were searched again, about three times as hard and from another seed. In rev-vdW-DF2 that found a state over 0.1 eV lower (3% of a mean formation energy) in 6 of them, by at most 0.8 eV. The larger ones among them had had about 50 to 65 starts on PET-MAD, where later ones have 112."], "first_starts_that_became_something_else_on_PET-MAD": {"cyclo[C(CH3)CH2CHCCH]* + H*": 2, "cyclo[C(CH3)CCHCHCH2]* + H*": 2, "cyclo[C(CH3)CH2CCHCH]* + H*": 1, "cyclo[C(CH3)CH2CH(CH)CH]*": 1, "others": 1}, "adsorption_energy_eV": {"reaction": "MeCpH(g) → MeCpH*", "rev-vdW-DF2": -2.88, "r²SCAN+rVV10": -3.26, "optB88-vdW": -2.83, "RPBE": -1.4, "range": "1.86 eV, 72% of their mean size (0.43 eV without RPBE)", "signs": "agree"}, "formation_energy_eV": {"reaction": "6 CH4(g) → MeCpH* + 8 H2(g)", "rev-vdW-DF2": 3.59, "r²SCAN+rVV10": 4.05, "optB88-vdW": 3.62, "RPBE": 5.73, "range": "2.14 eV, 50% of their mean size (0.46 eV without RPBE)", "signs": "agree"}, "desorption": {"about": "Whole, by detailed balance with an ideal gas, assuming that every collision sticks with no barrier, on 15 sites a nm². It may react sooner. The adsorbate's atoms vibrate harmonically on a rigid slab, with imaginary modes and those under 50 cm⁻¹ raised to that, which understates the entropy of what is loosely bound.", "°C": [200, 300, 400], "rev-vdW-DF2_zero_point_change_on_adsorbing_eV": 0.02, "free_energy_of_adsorption_at_10_Pa_eV": {"rev-vdW-DF2": [-1.48, -1.19, -0.9], "r²SCAN+rVV10": [-1.85, -1.56, -1.28], "optB88-vdW": [-1.42, -1.14, -0.85], "RPBE": [0.01, 0.29, 0.58]}, "log10_rate_constant_per_s": {"rev-vdW-DF2": [-11.8, -6.5, -2.9], "r²SCAN+rVV10": [-15.8, -9.8, -5.7], "optB88-vdW": [-11.2, -6.1, -2.5], "RPBE": [4.0, 6.5, 8.2], "range": [19.8, 16.3, 13.9], "range_without_RPBE": [4.6, 3.7, 3.2]}}, "in_rev-vdW-DF2": {"bonded": "C to 1 Rh (×4)", "bonds_to_the_slab_Å": {"C5–Rh(s)": [2.16], "C6–Rh(s)": [2.17], "C8–Rh(s)": [2.19], "C10–Rh(s)": [2.14]}, "own_bonds_Å": {"C1–C5": 1.5, "C5–C6": 1.43, "C6–C8": 1.47, "C8–C10": 1.43, "C5–C12": 1.52, "C10–C12": 1.52}, "bader_charge_e": -0.04, "bader_charges_e": {"C1": 0.03, "C5": -0.06, "C6": -0.09, "C8": -0.09, "C10": -0.09, "C12": 0.03}, "work_function_eV": {"clean": 5.15, "with_it": 4.35}, "d_band_centre_of_the_bonded_atoms_when_clean_eV": -1.6, "largest_move_of_a_slab_atom_Å": 0.07, "wavenumbers_cm-1": "62 92 103 178 211 252 318 333 374 434 559 589 736 755 801 819 870 886 921 950 974 999 1040 1101 1136 1204 1235 1297 1333 1351 1382 1394 1404 1428 2851 2871 2872 2921 2977 3073 3080 3099", "poses_and_their_eV_above_it_on_the_structures_mesh": [["C to 1 Rh (×4)", 0.0], ["C to 1 Rh (×4)", 0.05], ["C to 1 Rh (×4)", 0.32], ["C to 1 Rh (×4)", 0.4]], "structure_Å": "C1 0.00 0.00 2.52; H2 0.34 0.90 1.99; H3 -1.10 -0.09 2.39; H4 0.19 0.15 3.60; C5 0.72 -1.22 2.03; C6 0.22 -2.56 2.11; H7 -0.77 -2.84 2.45; C8 1.36 -3.50 2.11; H9 1.27 -4.53 2.44; C10 2.57 -2.75 2.01; H11 3.54 -3.13 2.35; C12 2.24 -1.27 2.13; H13 2.55 -0.90 3.13; H14 2.76 -0.63 1.38; Rh(s) 0.07 -1.84 0.06; Rh(s) 2.16 -3.55 0.07"}, "run_times": ["a search for a fragment's poses with the learned potential PET-MAD (86 atoms): 268 s on 16 vCPUs (AMD EPYC).", "relaxations with a learned potential, and not DFT (86 atoms): 22 s on one shared H100.", "rev-vdW-DF2 relaxation of a slab, 5 runs (72 to 86 atoms): 34 to 436 s each on 16 vCPUs (AMD EPYC, Intel Xeon).", "rev-vdW-DF2 single point on a slab, with a search for lower electronic states, 3 runs (72 to 86 atoms): 25 to 485 s each on 16 vCPUs (AMD EPYC, Intel Xeon).", "r²SCAN+rVV10 single point on a slab, with a search for lower electronic states, 2 runs (72 to 86 atoms): 122 to 189 s each on 16 vCPUs (AMD EPYC).", "optB88-vdW single point on a slab, with a search for lower electronic states, 2 runs (72 to 86 atoms): 38 to 92 s each on 16 vCPUs (AMD EPYC).", "RPBE single point on a slab, with a search for lower electronic states, 2 runs (72 to 86 atoms): 29 to 49 s each on 16 vCPUs (AMD EPYC).", "rev-vdW-DF2 force constants of an adsorbate by finite differences in the DFT code, 3 runs (86 atoms): 435 to 606 s each on 16 vCPUs (AMD EPYC)."]}